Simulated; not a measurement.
{"formula": "Co3Ir2", "space_group": "R-3m", "property": "electric field gradients and quadrupole couplings", "method": {"name": "r²SCAN", "program": "dft", "known_error": "These runs use the DFT code's usual PAW data, as the ground state did."}, "notes": ["The gradients are for atoms at rest. Vzz is the tensor's principal value of largest size. A coupling is the size of eQVzz/h, for the isotope's tabulated quadrupole moment Q (Stone, IAEA, INDC(NDS)-0833, 2021). A site's number counts its element's sites in the structure's order.", "Spin–orbit coupling is left out, which can move the gradients at and beside Ir. In our tests it moved some heavy elements' by next to nothing, and Bi's in Bi₂Se₃ by over half.", "The gradients are those of the magnetic state, whose order, uneven filling of the orbitals or slight distortion can give a site a gradient or an asymmetry that the structure's symmetry forbids. Where it makes a site's atoms differ, the largest is given. An NQR line leaves out the hyperfine field of that order, which would split it.", "The remaining notes are on the crystal's structure and ground state.", "r²SCAN puts the magnetic metals Cr, Fe and Co too low in energy beside many of their compounds, so one that has been made can seem unstable, most of all where that element is among its competing phases.", "r²SCAN can give a metal moments that are too large, or that the real one lacks, and can choose the wrong order."], "caution": "Some of these results are doubtful; see the notes after them.", "structure": {"cell": {"a": 2.636, "c": 31.312}, "sites": [["Co", "3a", 0, 0, 0], ["Co", "6c", 0, 0, 0.1974], ["Ir", "6c", 0, 0, 0.4008]], "relaxed_in": "r²SCAN", "starting_structure": "a calculated one from the Alexandria database"}, "values": {"sites": {"Co1": {"Vzz_1e21_V_per_m2": -2.71, "asymmetry": 0.0, "isotope": "59Co", "quadrupole_coupling_size_MHz": 27.5, "highest_NQR_line_MHz": 5.9}, "Co2": {"Vzz_1e21_V_per_m2": -3.18, "asymmetry": 0.0, "isotope": "59Co", "quadrupole_coupling_size_MHz": 32.2, "highest_NQR_line_MHz": 6.91}, "Ir": {"Vzz_1e21_V_per_m2": 5.1, "asymmetry": 0.0, "Vzz_axis": "along c", "isotope": "191Ir", "quadrupole_coupling_size_MHz": 101, "highest_NQR_line_MHz": 50.3}}}, "ground_state": {"method": "r²SCAN", "program": "dft", "energy_above_hull_meV_per_atom": 58, "magnetic_order": "ferromagnetic"}, "notes_on_the_results": {"notes": ["At Ir, a coarser mesh of k-points changes the gradient by 11%.", "By Löwdin's projections in the DFT code, Ir's d orbitals hold 8.00 electrons, and dxy + dx²−y² − (dxz + dyz)/2 − dz² is −0.26, with z along the axis of Vzz. These counts move charge from anions to cations, so they compare only between sites with like neighbours, and to about 0.03 electron. A positive imbalance makes Vzz more positive, but uneven p orbitals, which aren't counted, often outweigh it.", "The gradient at Ir is less sure than the known error says.", "At Co1 and Co2, a coarser mesh of k-points may change the gradient by up to a quarter, or by 0.04 × 10²¹ V/m² where it is small."]}, "run_times": {"this_property": ["r²SCAN single point with electric field gradients, 3 runs (5 atoms, 6,534 k-points, spin-polarised): 36 to 68 s each on 16 vCPUs (Intel Xeon), summing to 2.5 min.", "r²SCAN search for the lowest filling of the orbitals with electric field gradients (5 atoms, 6,534 k-points, spin-polarised): 3.3 min on 16 vCPUs (Intel Xeon).", "r²SCAN single point with electric field gradients on a coarser k-mesh as a check (5 atoms, 3,125 k-points, spin-polarised): 1.9 min on 4 vCPUs (Intel Xeon).", "r²SCAN single point (5 atoms, 1,600 k-points, spin-polarised): 63 s on 4 vCPUs (AMD EPYC).", "Together these used 1.7 vCPU-hours."]}}